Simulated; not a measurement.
{"material": "amorphous SiO₂/largely crystalline HfO₂ with an oxide layer of 75% Lu and 25% Sn", "family": "dipole layers between amorphous silica and largely crystalline hafnia", "design": {"dopant": "Sn", "codopant": "Lu", "share": 75}, "added_cations_1e14_per_cm2": {"Lu": 5.44, "Sn": 1.81}, "method": "Learned potentials made this structure. NEP89 quenched the two films, and PET-MAD relaxed them, and then, with every mass set to 25 u, melted the middle of the stack at 5000 K, held it at 3200 K for 4.5 ps, cooled it to 1400 K in 9 ps and then to 100 K, and relaxed it. r²SCAN at 500 eV (PAW, Γ point, dipole correction) then relaxed it for up to 12 steps, towards 0.12 eV/Å. Atoms tagged 0 stayed where the potentials put them, and those tagged 2 moved as one body. The undoped stacks' and crystalline oxides' values were calculated beforehand in the DFT code, with the same PAW files. A threshold shift is the vacuum step of a blank, which is the same stack with a layer of HfO₂, less this stack's.", "check_against_measurements": "This method missed its check: for six elements, differences between mean shifts were 0.32 V off, where 0.25 was allowed and predicting no change gives 0.44. That supports a large change's direction, and not its size. The other quantities are unchecked. No measured shift was compared for Lu. No measured shift was compared for Sn.", "limits": "There is no silicon channel, gate metal or fixed charge, and the layer was put at the interface by hand. The potentials have no explicit long-range electrostatics. PET-MAD's energies favour large dipoles more than r²SCAN's do, so it probably exaggerates differences between layers. The slab's free faces can set its gap. The melt's height is fixed by an assumed volume for each oxide, which the added thickness mostly repeats.", "note": "This is one small glass. Its step scatters from glass to glass by 0.6 to 1.2 V, depending on the layer, so only the mean of many is a prediction. A state's shares are as the DFT code divides it among the atoms, and another division would give other shares.", "zero_of_the_shifts": "The blank only adds HfO₂ to HfO₂, which should shift nothing, yet its vacuum step lies 0.26 ± 0.05 V from that of the stack with no layer, for an unknown cause. So the zero of these shifts is unsure by about that much, and those from the blank were mostly more negative than the measured ones.", "threshold_shift_of_all_cells_V": {"mean": -0.332, "standard_error": 0.072, "cells": 120, "mean_from_the_stack_with_no_layer": -0.061}, "r2SCAN": {"vacuum_step_hafnia_less_silica_eV": -0.288, "slab_gap_eV": 1.836, "highest_filled_state_shares": {"Si": 0.0, "O": 0.93, "Hf": 0.05, "Lu": 0.02, "Sn": 0.0}, "lowest_empty_state_shares": {"Si": 0.03, "O": 0.52, "Hf": 0.01, "Lu": 0.02, "Sn": 0.42}, "threshold_shift_V": -1.24, "largest_force_left_eV_per_angstrom": 0.155, "dopants": {"Lu": {"effective_coordination_number": 5.46, "oxygen_bond_angstrom": 2.208, "share_of_its_oxygens_on_Si": 0.58, "share_of_its_oxygens_on_Hf": 0.38}, "Sn": {"effective_coordination_number": 4.41, "oxygen_bond_angstrom": 1.998, "share_of_its_oxygens_on_Si": 0.38, "share_of_its_oxygens_on_Hf": 0.38}}, "Si_O_Si_bridges": 41, "oxygens_on_one_Si": 14, "O_O_bonds": 0}, "structure_from_the_learned_potentials": {"cell_angstrom": [10.5, 10.5, 29.0], "elements": "Si O O O O O O O O O Si O Si O O Si Si Si O O O O Si O O O O O Si O O Si O O O Si Si O O O O O O O O Si O Si O O Si Si Si O Si Si Si Si O O Si O O Si O O O Si O O Si O O O Hf Hf Hf O O Hf Hf O O O O Hf O O O Hf O O Hf O O O Hf O O Hf Hf Hf O Hf O O O O Hf O Hf O O O Hf Hf O O O O Hf O Hf O Hf O O O O Hf O O O O O O O Hf O O O O Hf Hf O O Lu O O O O Lu O Lu Lu O O O O Lu O Sn Sn O Lu", "tags": "101111111000101100001001001001001111110001001000101111111000110011000111211211111111222211121212121221211221222221112122212122121222112111211222111111111111111111111", "positions_angstrom": [[5.65, 3.955, 11.195], [1.604, 3.578, 8.568], [9.101, 1.562, 9.544], [0.884, 0.29, 9.89], [8.316, 6.835, 14.121], [8.1, 9.767, 9.875], [7.211, 0.904, 11.884], [6.145, 4.179, 9.634], [5.654, 9.49, 10.63], [5.848, 6.997, 8.931], [1.526, 3.075, 7.035], [8.261, 9.441, 5.304], [7.462, 2.197, 12.928], [1.726, 1.472, 6.97], [9.631, 6.963, 11.809], [9.98, 6.871, 10.238], [8.939, 3.014, 5.95], [4.393, 4.19, 6.977], [9.164, 0.213, 7.427], [5.529, 4.785, 5.919], [3.999, 0.891, 10.408], [5.599, 0.946, 6.133], [9.341, 0.075, 5.81], [2.76, 4.035, 13.855], [7.541, 5.536, 7.488], [2.897, 3.779, 6.372], [4.029, 0.759, 13.27], [0.413, 10.182, 5.548], [8.28, 0.438, 8.748], [2.15, 4.629, 11.176], [4.138, 5.215, 8.21], [7.196, 8.347, 5.936], [0.235, 2.95, 10.676], [7.706, 8.799, 12.298], [0.354, 4.553, 13.132], [10.346, 1.357, 10.59], [1.422, 9.346, 9.414], [5.928, 6.472, 16.464], [1.435, 9.415, 7.788], [3.192, 10.084, 5.9], [8.231, 4.339, 5.247], [8.875, 2.742, 13.511], [5.116, 2.912, 7.673], [6.744, 0.899, 8.462], [8.5, 6.86, 9.562], [7.1, 5.345, 5.929], [7.702, 2.66, 6.974], [7.386, 6.855, 8.432], [2.962, 9.068, 9.94], [7.171, 6.848, 5.249], [1.075, 4.157, 10.035], [5.184, 5.547, 9.43], [3.595, 1.492, 11.845], [6.917, 3.598, 12.118], [4.339, 9.952, 9.759], [8.863, 7.825, 12.959], [7.158, 9.9, 11.219], [1.708, 10.411, 6.531], [7.702, 8.119, 7.466], [9.097, 1.572, 5.158], [6.189, 4.86, 16.51], [4.856, 5.448, 11.06], [4.488, 10.1, 8.129], [6.295, 1.896, 7.271], [0.437, 8.12, 9.821], [10.02, 0.873, 12.064], [5.653, 8.899, 5.954], [4.717, 10.113, 6.519], [10.487, 3.394, 6.461], [0.168, 5.484, 9.769], [1.895, 4.992, 12.791], [2.062, 6.533, 13.156], [4.64, 6.005, 23.841], [0.928, 5.901, 20.095], [4.904, 2.473, 18.566], [6.079, 9.508, 22.315], [2.37, 3.926, 16.114], [3.77, 0.852, 18.171], [9.186, 4.365, 18.524], [10.242, 2.534, 18.608], [2.556, 7.747, 19.67], [1.072, 0.78, 18.198], [6.27, 2.593, 20.169], [6.727, 6.011, 20.155], [2.198, 6.007, 23.79], [0.829, 2.507, 22.309], [9.891, 9.507, 23.841], [4.964, 0.758, 22.023], [3.591, 2.528, 20.105], [7.702, 0.723, 19.633], [7.712, 4.82, 15.996], [10.213, 7.757, 22.027], [5.006, 9.665, 18.243], [4.965, 7.756, 22.028], [2.411, 5.944, 16.054], [10.214, 4.258, 22.025], [10.355, 9.627, 18.362], [2.198, 2.508, 23.783], [6.29, 9.56, 20.183], [8.745, 4.256, 23.418], [6.082, 2.507, 22.32], [7.541, 4.192, 19.682], [9.891, 6.006, 23.841], [7.466, 7.888, 19.625], [8.819, 6.967, 18.436], [4.964, 4.256, 22.027], [2.24, 0.755, 21.828], [3.336, 2.037, 15.653], [0.83, 6.008, 22.315], [2.199, 9.511, 23.788], [3.492, 4.255, 23.415], [7.45, 2.51, 23.797], [7.492, 4.252, 21.834], [4.598, 9.692, 16.189], [2.497, 4.303, 19.672], [0.046, 5.972, 18.14], [7.492, 0.762, 21.834], [1.018, 2.519, 20.164], [7.491, 7.757, 21.833], [4.64, 9.506, 23.839], [3.492, 0.755, 23.413], [1.14, 4.158, 18.016], [6.079, 6.006, 22.317], [4.551, 2.898, 11.83], [3.494, 7.755, 23.416], [7.449, 9.51, 23.788], [6.526, 1.964, 14.189], [2.242, 4.258, 21.829], [1.075, 9.55, 20.173], [8.744, 7.756, 23.417], [9.893, 2.506, 23.838], [10.213, 0.756, 22.023], [1.125, 0.55, 14.714], [6.292, 0.902, 18.225], [4.64, 2.504, 23.842], [3.482, 5.97, 19.884], [6.275, 4.088, 18.011], [2.445, 0.722, 19.726], [7.45, 6.008, 23.79], [8.778, 2.457, 20.029], [0.502, 3.356, 15.568], [2.242, 7.756, 21.833], [0.829, 9.507, 22.313], [8.745, 0.756, 23.418], [9.685, 8.995, 16.522], [1.054, 7.814, 18.23], [4.667, 2.821, 14.182], [8.853, 9.441, 19.728], [4.979, 4.223, 15.68], [3.874, 7.92, 18.11], [9.11, 0.889, 18.105], [0.563, 2.267, 13.364], [2.553, 8.66, 15.085], [9.355, 4.547, 14.697], [3.997, 7.409, 16.154], [10.054, 8.662, 13.723], [2.093, 1.855, 12.008], [6.725, 8.502, 17.876], [3.612, 9.542, 19.911], [1.028, 7.311, 14.772], [3.541, 3.814, 17.898], [9.634, 10.377, 14.897], [3.078, 0.095, 15.096], [10.116, 6.17, 16.136], [8.063, 7.22, 16.337]]}, "structure_after_r2SCAN": {"cell_angstrom": [10.5, 10.5, 29.0], "elements": "Si O O O O O O O O O Si O Si O O Si Si Si O O O O Si O O O O O Si O O Si O O O Si Si O O O O O O O O Si O Si O O Si Si Si O Si Si Si Si O O Si O O Si O O O Si O O Si O O O Hf Hf Hf O O Hf Hf O O O O Hf O O O Hf O O Hf O O O Hf O O Hf Hf Hf O Hf O O O O Hf O Hf O O O Hf Hf O O O O Hf O Hf O Hf O O O O Hf O O O O O O O Hf O O O O Hf Hf O O Lu O O O O Lu O Lu Lu O O O O Lu O Sn Sn O Lu", "tags": "101111111000101100001001001001001111110001001000101111111000110011000111211211111111222211121212121221211221222221112122212122121222112111211222111111111111111111111", "positions_angstrom": [[5.633, 4.041, 11.13], [1.604, 3.578, 8.568], [9.143, 1.487, 9.629], [0.844, 0.172, 10.018], [8.18, 7.039, 13.895], [8.05, 9.76, 9.848], [7.256, 1.079, 11.765], [6.188, 4.255, 9.606], [5.593, 9.616, 10.65], [5.848, 6.997, 8.931], [1.526, 3.075, 7.035], [8.261, 9.441, 5.304], [7.496, 2.349, 12.864], [1.726, 1.472, 6.97], [9.527, 6.944, 11.69], [9.966, 6.828, 10.15], [8.939, 3.014, 5.95], [4.393, 4.19, 6.977], [9.164, 0.213, 7.427], [5.529, 4.785, 5.919], [3.88, 0.947, 10.252], [5.599, 0.946, 6.133], [9.341, 0.075, 5.81], [2.758, 4.204, 13.532], [7.541, 5.536, 7.488], [2.897, 3.779, 6.372], [4.072, 0.877, 13.086], [0.413, 10.182, 5.548], [8.28, 0.438, 8.748], [2.187, 4.655, 10.956], [4.138, 5.215, 8.21], [7.196, 8.347, 5.936], [0.196, 2.942, 10.75], [7.66, 9.003, 12.255], [0.487, 5.106, 12.945], [10.381, 1.304, 10.681], [1.431, 9.288, 9.406], [5.926, 6.834, 16.023], [1.435, 9.415, 7.788], [3.192, 10.084, 5.9], [8.231, 4.339, 5.247], [8.954, 2.912, 13.334], [5.116, 2.912, 7.673], [6.744, 0.899, 8.462], [8.49, 6.881, 9.533], [7.1, 5.345, 5.929], [7.702, 2.66, 6.974], [7.386, 6.855, 8.432], [2.964, 9.036, 9.936], [7.171, 6.848, 5.249], [1.013, 4.13, 9.976], [5.17, 5.582, 9.403], [3.559, 1.575, 11.692], [6.822, 3.753, 12.174], [4.289, 9.982, 9.732], [8.774, 7.917, 12.72], [7.094, 10.056, 11.15], [1.708, 10.411, 6.531], [7.702, 8.119, 7.466], [9.097, 1.572, 5.158], [6.153, 5.223, 16.117], [4.819, 5.504, 11.019], [4.488, 10.1, 8.129], [6.295, 1.896, 7.271], [0.478, 8.026, 9.764], [10.052, 0.861, 12.23], [5.653, 8.899, 5.954], [4.717, 10.113, 6.519], [10.487, 3.394, 6.461], [0.055, 5.402, 9.706], [2.073, 5.278, 12.48], [2.429, 6.804, 12.67], [4.501, 6.553, 23.385], [0.841, 6.514, 19.63], [4.832, 2.933, 18.179], [5.94, 10.056, 21.859], [2.382, 4.318, 15.812], [3.68, 1.313, 17.756], [9.115, 4.982, 18.135], [10.149, 3.093, 18.141], [2.417, 8.251, 19.234], [0.977, 1.315, 17.725], [6.193, 3.09, 19.734], [6.671, 6.555, 19.663], [2.06, 6.555, 23.334], [0.69, 3.055, 21.854], [9.752, 10.054, 23.385], [4.825, 1.306, 21.568], [3.496, 3.027, 19.682], [7.608, 1.285, 19.195], [7.652, 5.02, 15.622], [10.074, 8.305, 21.571], [4.908, 10.146, 17.926], [4.826, 8.304, 21.572], [2.503, 6.313, 15.571], [10.076, 4.806, 21.569], [10.247, 10.197, 17.933], [2.06, 3.055, 23.327], [6.168, 10.07, 19.711], [8.606, 4.803, 22.962], [5.943, 3.054, 21.864], [7.454, 4.72, 19.271], [9.752, 6.554, 23.385], [7.383, 8.426, 19.206], [8.803, 7.635, 17.959], [4.826, 4.803, 21.571], [2.101, 1.302, 21.372], [3.288, 2.366, 15.333], [0.691, 6.556, 21.859], [2.06, 10.058, 23.332], [3.353, 4.802, 22.96], [7.311, 3.057, 23.341], [7.354, 4.8, 21.378], [4.558, 10.041, 15.802], [2.423, 4.824, 19.27], [-0.017, 6.527, 17.727], [7.353, 1.31, 21.378], [0.914, 3.065, 19.689], [7.352, 8.304, 21.377], [4.501, 10.054, 23.383], [3.354, 1.303, 22.957], [1.099, 4.728, 17.583], [5.94, 6.553, 21.861], [4.529, 2.949, 11.632], [3.355, 8.303, 22.961], [7.31, 10.058, 23.332], [6.604, 2.019, 14.128], [2.103, 4.806, 21.373], [0.907, 10.111, 19.678], [8.605, 8.304, 22.961], [9.754, 3.053, 23.382], [10.074, 1.304, 21.567], [1.097, 1.052, 14.535], [6.194, 1.388, 17.785], [4.501, 3.052, 23.386], [3.382, 6.494, 19.456], [6.172, 4.558, 17.636], [2.325, 1.25, 19.291], [7.311, 6.556, 23.334], [8.694, 3.01, 19.553], [0.481, 3.746, 15.281], [2.103, 8.304, 21.377], [0.69, 10.055, 21.857], [8.606, 1.304, 22.962], [9.372, 9.728, 15.8], [0.942, 8.405, 17.7], [4.77, 2.991, 13.962], [8.741, 10.009, 19.268], [4.953, 4.55, 15.293], [3.79, 8.388, 17.712], [9.019, 1.436, 17.662], [0.7, 2.825, 13.223], [2.338, 9.066, 14.706], [9.326, 4.978, 14.454], [4.033, 7.856, 15.788], [10.121, 8.73, 13.253], [2.043, 1.862, 11.898], [6.604, 8.948, 17.427], [3.467, 10.04, 19.508], [1.191, 7.403, 14.27], [3.496, 4.302, 17.504], [10.058, 10.478, 14.111], [3.061, 0.425, 14.85], [10.099, 6.646, 15.696], [7.937, 7.802, 15.992]]}, "run_times": ["melt and quench of 2 cells with the learned potential PET-MAD, 64 runs (165 atoms): 3,863 to 7,156 s each on 4 vCPUs (AMD EPYC).", "r²SCAN relaxation, 128 runs (165 atoms): 141 to 1,082 s each on 16 vCPUs (AMD EPYC, Intel Xeon).", "HSE06 single point, 4 runs (165 atoms): 471 to 678 s each on 16 vCPUs (AMD EPYC)."]}